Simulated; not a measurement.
{"formula": "FeGeOTe", "space_group": "P2_12_12_1", "property": "phonon spectrum", "method": {"name": "harmonic phonons by finite displacements in r²SCAN", "program": "Our DFT code for the forces and phonopy 4.13 for the interpolation, with our own scripts for the force constants and sums", "known_error": "In our tests of r²SCAN, 11 of 136 crystals with a measured structure had an imaginary mode, and in 7 crystals whose lowest mode was at 20i to 73i cm⁻¹, VASP's lay within 9 cm⁻¹ of it."}, "notes": ["The force constants are from frozen waves at 8 distinct wavevectors, on a superlattice that is at least 11 Å across.", "The zone's boundary is listed only where a wave doubles the cell.", "The dispersion's lines are in the reciprocal axes of the conventional cell, and run from Γ up to the wave that doubles the primitive cell. A point with * is interpolated, which is least sure for the lowest branches, and can make a real mode imaginary. Without the LO–TO splitting, its longitudinal modes may be too low at ζ = 0, and any interpolated point is less sure.", "A negative frequency is an imaginary one.", "Wavevectors q are in the reciprocal axes of the conventional cell.", "The values leave out spin–orbit coupling.", "The remaining notes are on the crystal's structure and ground state.", "r²SCAN can choose the wrong magnetic order, or give one to a crystal that really has none."], "caution": "Some of these results are doubtful; see the notes after them.", "structure": {"cell": {"a": 5.89, "b": 6.709, "c": 8.374}, "sites": [["Fe", "4a", 0.0305, 0.1964, 0.0041], ["Ge", "4a", 0.0632, 0.6468, 1.026], ["O", "4a", 0.2375, 0.4178, 1.0142], ["Te", "4a", 0.255, 0.0178, 0.749]], "relaxed_in": "r²SCAN", "starting_structure": "a calculated one from the Open Quantum Materials Database"}, "values": {"has_imaginary_modes": true, "most_imaginary_frequency_cm-1": -45, "most_imaginary_at": "Γ", "highest_frequency_cm-1": 628, "optical_frequencies_at_gamma_cm-1": [-45, 34, 38, 48, 53, 57, 64, 68, 68, 68, 72, 74, 85, 96, 100, 100, 107, 116, 118, 121, 122, 130, 131, 133, 133, 143, 145, 145, 169, 179, 183, 200, 205, 212, 243, 304, 315, 445, 457, 468, 475, 592, 597, 604, 610], "frequencies_at_zone_boundary_cm-1": {"q = (0, 1/2, 1/2)": [-17, -17, 34, 34, 52, 52, 55, 55, 63, 63, 67, 67, 77, 77, 92, 92, 94, 94, 102, 102, 121, 121, 125, 125, 131, 131, 134, 134, 142, 142, 150, 150, 179, 179, 206, 206, 224, 224, 305, 305, 455, 455, 472, 472, 602, 602, 607, 607], "q = (1/2, 1/2, 0)": [-11, -11, 40, 40, 45, 45, 62, 62, 62, 62, 72, 72, 75, 75, 84, 84, 94, 94, 96, 96, 117, 117, 122, 122, 130, 130, 137, 137, 142, 142, 144, 144, 202, 202, 207, 207, 256, 256, 260, 260, 459, 459, 472, 472, 597, 597, 628, 628], "q = (0, 0, 1/2)": [14, 14, 37, 37, 40, 40, 55, 55, 62, 62, 70, 70, 75, 75, 81, 81, 95, 95, 103, 103, 117, 117, 126, 126, 130, 130, 139, 139, 150, 150, 157, 157, 182, 182, 202, 202, 233, 233, 310, 310, 451, 451, 471, 471, 597, 597, 604, 604], "q = (0, 1/2, 0)": [25, 25, 34, 34, 50, 50, 54, 54, 61, 61, 71, 71, 76, 76, 89, 89, 100, 100, 107, 107, 119, 119, 125, 125, 133, 133, 135, 135, 143, 143, 157, 157, 180, 180, 204, 204, 224, 224, 306, 306, 456, 456, 472, 472, 598, 598, 607, 607], "q = (1/2, 0, 0)": [39, 39, 45, 45, 50, 50, 55, 55, 65, 65, 72, 72, 78, 78, 85, 85, 92, 92, 96, 96, 109, 109, 121, 121, 129, 129, 133, 133, 143, 143, 155, 155, 202, 202, 207, 207, 257, 257, 260, 260, 462, 462, 468, 468, 601, 601, 615, 615], "q = (1/2, 0, 1/2)": [41, 41, 43, 43, 51, 51, 53, 53, 63, 63, 64, 64, 75, 75, 78, 78, 92, 92, 97, 97, 111, 111, 119, 119, 131, 131, 136, 136, 140, 140, 144, 144, 204, 204, 207, 207, 258, 258, 258, 258, 464, 464, 464, 464, 605, 605, 610, 610], "q = (1/2, 1/2, 1/2)": [43, 43, 43, 43, 55, 55, 55, 55, 67, 67, 67, 67, 81, 81, 81, 81, 100, 100, 100, 100, 117, 117, 117, 117, 133, 133, 133, 133, 143, 143, 143, 143, 205, 205, 205, 205, 258, 258, 258, 258, 464, 464, 464, 464, 606, 606, 606, 606]}, "dispersion_cm-1": {"(ζ, 0, 0)": {"ζ = 0": [-45, 0, 0, 0, 34, 39, 48, 53, 57, 64, 68, 68, 68, 72, 74, 85, 96, 100, 100, 107, 116, 118, 121, 122, 130, 131, 133, 133, 143, 145, 145, 169, 179, 183, 200, 205, 212, 243, 304, 315, 445, 457, 468, 475, 592, 597, 604, 610], "ζ = 1/4*": [0, 25, 28, 43, 45, 48, 51, 54, 57, 61, 62, 63, 73, 76, 80, 89, 95, 98, 101, 103, 108, 114, 119, 122, 128, 132, 135, 138, 140, 142, 144, 166, 187, 197, 209, 217, 221, 231, 290, 297, 455, 459, 465, 475, 598, 600, 604, 614], "ζ = 1/2": [39, 39, 45, 45, 50, 50, 55, 55, 65, 65, 72, 72, 78, 78, 85, 85, 92, 92, 96, 96, 109, 109, 121, 121, 129, 129, 133, 133, 143, 143, 155, 155, 202, 202, 207, 207, 257, 257, 260, 260, 462, 462, 468, 468, 601, 601, 615, 615]}, "(0, ζ, 0)": {"ζ = 0": [-45, 0, 0, 0, 34, 39, 48, 53, 57, 64, 68, 68, 68, 72, 74, 85, 96, 100, 100, 107, 116, 118, 121, 122, 130, 131, 133, 133, 143, 145, 145, 169, 179, 183, 200, 205, 212, 243, 304, 315, 445, 457, 468, 475, 592, 597, 604, 610], "ζ = 1/4*": [-28, -10, 12, 20, 40, 45, 56, 57, 61, 64, 68, 69, 71, 73, 83, 91, 97, 103, 105, 110, 114, 115, 124, 124, 128, 131, 136, 138, 141, 144, 148, 166, 180, 181, 201, 205, 214, 237, 306, 309, 450, 457, 470, 474, 596, 598, 606, 606], "ζ = 1/2": [25, 25, 34, 34, 50, 50, 54, 54, 61, 61, 71, 71, 76, 76, 89, 89, 100, 100, 107, 107, 119, 119, 125, 125, 133, 133, 135, 135, 143, 143, 157, 157, 180, 180, 204, 204, 224, 224, 306, 306, 456, 456, 472, 472, 598, 598, 607, 607]}, "(0, 0, ζ)": {"ζ = 0": [-45, 0, 0, 0, 34, 39, 48, 53, 57, 64, 68, 68, 68, 72, 74, 85, 96, 100, 100, 107, 116, 118, 121, 122, 130, 131, 133, 133, 143, 145, 145, 169, 179, 183, 200, 205, 212, 243, 304, 315, 445, 457, 468, 475, 592, 597, 604, 610], "ζ = 1/4*": [-24, 18, 19, 21, 29, 44, 54, 57, 60, 63, 66, 67, 72, 73, 75, 87, 93, 100, 101, 107, 116, 116, 121, 128, 129, 131, 137, 138, 145, 147, 149, 165, 180, 183, 200, 204, 218, 242, 306, 313, 447, 455, 468, 474, 593, 599, 602, 608], "ζ = 1/2": [14, 14, 37, 37, 40, 40, 55, 55, 62, 62, 70, 70, 75, 75, 81, 81, 95, 95, 103, 103, 117, 117, 126, 126, 130, 130, 139, 139, 150, 150, 157, 157, 182, 182, 202, 202, 233, 233, 310, 310, 451, 451, 471, 471, 597, 597, 604, 604]}}, "density_of_states": {"bin_width_cm-1": 40, "percent_of_modes": [6, 22, 18, 19, 4, 8, 2, 3, 0, 0, 0, 8, 0, 0, 2, 6], "percent_imaginary": 0.9}, "mean_frequency_cm-1": null, "zero_point_energy_meV_per_atom": null, "vibrational_entropy_J_per_K_mol_atoms": null, "isochoric_heat_capacity_J_per_K_mol_atoms": null}, "ground_state": {"method": "r²SCAN", "program": "our DFT code", "energy_above_hull_meV_per_atom": 229, "magnetic_order": "antiferromagnetic"}, "notes_on_the_results": {"notes": ["No Born charges could be had, so the LO–TO splitting is left out near Γ, and the top of each band of modes may be too low. So may the highest frequency, and any gap between the bands may be too wide or not be real.", "There are imaginary modes at 3 of the 8 wavevectors that were calculated. The lowest calculated mode is 45i cm⁻¹ at Γ. It has 59% of its kinetic energy on Te, 25% on Ge and 11% on Fe. Te moves furthest. So the crystal would distort at 0 K, unless zero-point motion prevents it. Heat can make such a structure stable, which harmonic phonons can't show.", "The sums over the modes don't count as values, since they need every mode to be real. With every imaginary mode, which is 0.9% of all, taken as a real one of the same size, the sums over the zone give a mean frequency of 188 cm⁻¹, a zero-point energy of 34.9 meV per atom, and at 298 K an entropy of 38.0 and a heat capacity of 22.5 J/(K·mol of atoms). The lowest gap in the spectrum runs from 169 to 178 cm⁻¹.", "The forces are those of its calculated antiferromagnetic order at 0 K.", "The remaining notes are on the crystal's structure and ground state.", "Without a U, the gap in r²SCAN of a compound with moments on an open d shell can be several times too narrow."]}, "run_times": {"this_property": ["Our DFT code, r²SCAN single point, 109 runs (spin-polarised): from 34 s (16 atoms, 192 k-points) to 7.0 min (32 atoms, 96 k-points) on 16 vCPUs, summing to 4.4 h.", "Our DFT code, PBEsol+U single point, 4 runs (16 atoms, spin-polarised): from 18 s (3×3×3 k-mesh, light settings) to 26 s (36 k-points) on 4 vCPUs (Intel Xeon), summing to 86 s.", "Our DFT code, PBEsol+U single point (16 atoms, 192 k-points, spin-polarised): 52 s on 16 vCPUs (AMD EPYC).", "Our DFT code, PBEsol+U search for the lowest filling of the orbitals, 2 runs (16 atoms, 8 k-points, spin-polarised, light settings): 16 to 39 s each on 4 vCPUs (Intel Xeon).", "Our DFT code, PBEsol+U relaxation, 3 runs (16 atoms, spin-polarised): from 19 s (120 k-points, 3 steps) to 57 s (72 k-points, 3 steps) on 16 vCPUs (AMD EPYC), summing to 1.7 min.", "Our DFT code, PBEsol+U single point with band energies, 6 runs (16 atoms, 120 k-points, spin-polarised): from 18 s (bands at 35 k-points) to 87 s (bands at 135 k-points) on 16 vCPUs, summing to 4.8 min.", "phonopy, phonon spectrum and thermal properties from given force constants (16 atoms): 2 s on 4 vCPUs (AMD EPYC).", "phonopy, phonon density of states from given force constants (16 atoms): 1 s on 4 vCPUs (AMD EPYC).", "phonopy, phonon dispersion from given force constants (16 atoms): 2 s on 4 vCPUs (AMD EPYC).", "Together these used 73 vCPU-hours."]}}